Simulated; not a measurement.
{"formula": "Rb3AcPu2O9", "space_group": "P-3m1", "property": "relaxed structure and formation energy", "method": {"name": "r²SCAN", "program": "dft", "known_error": "On compounds of Pa to Cm in our tests, with or without rVV10, it missed over 50 measured formation enthalpies by 0.07 to 0.08 eV per atom and 147 volumes by 2.2% on average."}, "notes": ["A learned potential took the relaxation's first steps, and DFT finished it. No distortion of lower symmetry was looked for, except any that an order of spins or orbitals brings, so the crystal may be unstable against one.", "The values with spin–orbit coupling rest on a further run, with no atom moved and the spins started along c. All the others leave it out. With Pa to Cm we haven't tested the coupling's effect on the formation energy against measurement, and it can differ much between functionals and between programs.", "The hull is built from a list of measured and predicted phases of these elements, in the same method. Most of those were relaxed by a learned potential and then loosely by DFT, which in a few left the potential's cell as it was.", "In our tests the cohesive energies of Th to Cm missed by up to 1 eV per atom.", "The density takes Pu's mass number as 244.", "A label such as Rb1 counts that element's sites, in the structure's order.", "The formation energy is relative to bcc Rb, fcc Ac, distorted δ-Pu (not its usual form, antiferromagnetic in r²SCAN, unlike the real metal) and O₂ molecules.", "Our list of phases has no other structure of this formula, so none was compared.", "A partly filled 5f shell has several states in r²SCAN, and a calculation can end in one that is up to 0.1 eV per atom above the lowest, with another gap and another ranking of the magnetic orders.", "The moments on plutonium are the spins alone, without the orbital moment, which opposes the spin and is usually as large or larger. The real moments on plutonium, and their order, may be quite different, or they may vanish.", "Actinium and plutonium have no stable isotopes, so this crystal is radioactive.", "With spin–orbit coupling a gap in r²SCAN is usually too narrow, so it needn't be nearer the real one than the gap without.", "r²SCAN can choose the wrong magnetic order, or give one to a crystal that really has none."], "caution": "Some of these results are doubtful; see the notes after them.", "values": {"formation_energy_eV_per_atom": -2.666, "energy_above_hull_meV_per_atom": 56, "cohesive_energy_eV_per_atom": 5.19, "band_gap_eV": 0.74, "gap_is_direct": false, "least_direct_gap_eV": 0.81, "density_g_per_cm3": 7.19, "volume_Å3_per_atom": 17.19, "magnetic_order": "antiferromagnetic", "kind_of_order_is_decided_in_this_method": true, "net_moment_μB_per_formula_unit": 0.0, "formation_energy_with_spin_orbit_eV_per_atom": -2.73, "band_gap_with_spin_orbit_eV": 0.57, "dimensions_of_bonding": 3, "is_polar": false, "nearest_neighbours_Å": {"Pu–O": 2.01, "Ac–O": 2.46, "Rb–O": 3.07}, "neighbours": {"Rb1": "12 O (6 at 3.07 and 6 at 3.12 Å) [RbO₁₂ cuboctahedron]", "Rb2": "12 O (3 at 3.11, 6 at 3.12 and 3 at 3.22 Å) [RbO₁₂ cuboctahedron]", "Ac": "6 O at 2.46 Å [AcO₆ octahedron]", "Pu": "6 O (3 at 2.01 and 3 at 2.16 Å) [PuO₆ octahedron]", "O1": "2 Pu at 2.16 Å (180° apart) and 4 Rb (2 at 3.11 and 2 at 3.12 Å)", "O2": "1 Pu at 2.01 Å, 1 Ac at 2.46 Å and 4 Rb (1 at 3.07, 2 at 3.12 and 1 at 3.22 Å)"}, "shortest_distances_of_other_pairs_Å": {"Rb–Pu": 3.72, "Rb–Ac": 3.83}, "lowest_mixture_of_other_formulas": [{"formula": "Rb2PuO4", "space_group": "I4/mmm", "share_of_atoms": 0.622, "formation_energy_eV_per_atom": -2.46, "structure_is_from": "the Materials Project"}, {"formula": "Ac3PuO7", "space_group": "Cmcm", "share_of_atoms": 0.244, "formation_energy_eV_per_atom": -3.562, "structure_is_from": "Alexandria"}, {"formula": "RbPuO4", "space_group": "P2_1/c", "share_of_atoms": 0.133, "formation_energy_eV_per_atom": -2.411, "structure_is_by_analogy": true}], "energy_above_that_mixture_meV_per_atom": 56}, "structure": {"cell": {"a": 6.231, "c": 7.667}, "sites": [["Rb", "1a", 0, 0, 0], ["Rb", "2d", "1/3", "2/3", 0.3303], ["Ac", "1b", 0, 0, 0.5], ["Pu", "2d", "1/3", "2/3", 0.845], ["O", "3e", 0.5, 0, 0], ["O", "6i", 0.1821, 0.8179, 0.6926]], "relaxed_in": "r²SCAN", "before_relaxation": {"source": "a calculated one from the Alexandria database", "space_group": "P-3m1", "cell": {"a": 6.269, "c": 7.731}, "sites": [["Rb", "1a", 0, 0, 0], ["Rb", "2d", "1/3", "2/3", 0.332], ["Ac", "1b", 0, 0, 0.5], ["Pu", "2d", "1/3", "2/3", 0.8458], ["O", "3e", 0.5, 0, 0], ["O", "6i", 0.182, 0.818, 0.6922]]}}, "notes_on_the_results": {"notes": ["Through its 6 O, Ac shares corners with 6 Pu. Through its 6 O, Pu shares corners with 3 Ac and 3 Pu (Pu–O–Pu 180°). That count leaves out Rb.", "A distortion to a lower symmetry strains the crystal by up to 0.4% and shifts atoms by up to 0.01 Å, which is averaged out in the structure that is given.", "The band gap is indirect, from M to Γ. The least direct gap lies at M. r²SCAN puts the filled 5f levels of plutonium too high and the empty ones too low, so the real gap may be much wider than r²SCAN's, as it was by 1.5 to 2 eV in our tests of three dioxides.", "Spin–orbit coupling changes the gap by at most a third, and on average narrows the direct gaps by under a third of the least one, so the bands are taken not to be inverted by it."]}, "run_times": {"relaxation_and_ground_state": ["The learned potential PET-OMat, first guess at the structure, which DFT may not use (15 atoms): 10 s on 4 vCPUs (AMD EPYC).", "r²SCAN single point, 6 runs (15 atoms): from 14 s (135 k-points, light settings) to 81 s (135 k-points, spin-polarised, light settings) on 4 vCPUs (Intel Xeon), summing to 4.5 min.", "r²SCAN single point, 44 runs (spin-polarised): from 19 s (15 atoms, 100 k-points, light settings) to 10 min (30 atoms, 36 k-points, light settings) on 16 vCPUs, summing to 86 min.", "r²SCAN relaxation, 4 runs (spin-polarised): from 70 s (15 atoms, 144 k-points, 4 steps) to 3.7 min (15 atoms, 72 k-points, 10 steps) on 16 vCPUs (Intel Xeon), summing to 8.9 min.", "r²SCAN single point with band energies, 3 runs (15 atoms, spin-polarised): from 44 s (48 k-points, bands at 12 k-points) to 1.9 min (144 k-points, bands at 154 k-points) on 16 vCPUs (Intel Xeon), summing to 4.4 min.", "r²SCAN+SOC single point with band energies, 2 runs (15 atoms, 48 k-points): 86 s (bands at 12 k-points) and 21 min (with a search for the band edges over many further k-points) on 16 vCPUs.", "Together these used 33 vCPU-hours."]}}